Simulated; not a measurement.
{"formula": "Ti4GeSi7", "space_group": "I2_12_12_1", "property": "vacancy", "of": {"defect": "Si vacancy", "site": ["Si", "8d", 0.1633, 0.2461, 0.6218], "charge": 0}, "method": {"name": "r²SCAN supercell, relaxed in a fixed cell", "program": "dft", "known_error": "In 25 pure metals the vacancy's energy was 0.3 eV from the measured one on average and up to 1.1 eV off; no alloy or metallic compound was checked, and of magnetic compounds only two oxides, whose O vacancies were 0.3 and 0.9 eV too high."}, "notes": ["It is in a supercell of 96 atoms that repeats every 11.9 Å.", "In the compound the chemical potential of Si is at most its element's, and wherever it is lower, the vacancy costs less by as much.", "An element's sites are numbered in the order in which the structure lists them."], "structure": {"cell": {"a": 8.28, "b": 8.553, "c": 9.618}, "sites": [["Ti", "4a", 0.2494, 0, 0.25], ["Ti", "4b", 0.25, 0.5006, 0], ["Ti", "4c", 0, 0.25, 0.3747], ["Ti", "4c", 0, 0.25, 0.8766], ["Ge", "4a", 0.5862, 0, 0.25], ["Si", "4a", 0.9164, 0, 0.25], ["Si", "8d", 0.0894, 0.0015, 0.0031], ["Si", "8d", 0.1624, 0.2509, 0.1257], ["Si", "8d", 0.1633, 0.2461, 0.6218]], "relaxed_in": "r²SCAN", "starting_structure": "an ordered model of a disordered alloy, made by putting other elements into a structure from the Materials Project or the Crystallography Open Database and relaxing it with the learned potential PET-OMat"}, "values": {"formation_energy_with_its_atom_put_in_its_element_eV": 2.29, "the_same_with_no_atom_moved_eV": 2.41, "element_as": "Si (space group Fd-3m)", "change_of_net_moment_muB": 0.0}, "ground_state": {"method": "r²SCAN", "program": "dft", "energy_above_hull_meV_per_atom": 45, "magnetic_order": "none"}, "notes_on_the_results": {"notes": ["Of the sites that DFT relaxed, the cheapest is Si4.", "Relaxing moves the nearest atoms: 4 Si by up to 0.12 Å inwards; 5 Ti by 0.01 Å outwards on average; 1 Ge by 0.05 Å inwards.", "A learned potential (PET-OMat) gave DFT its first guesses, and found no other low minimum by pushing the atoms around this vacancy. Also relaxed: Si2, 0.04 eV higher (its largest move is Ge's 0.13 Å); Si1, 0.07 eV higher (its largest move is Ge's 0.14 Å); Si3, 0.18 eV higher (its largest move is Si's 0.08 Å). Part of that comparison is only on the relaxation's coarser k-points."]}, "run_times": {"this_property": ["The learned potential PET-OMat, relaxations of a supercell with a vacancy (95 atoms, 4 defect positions): 36 s on 16 vCPUs (Intel Xeon).", "r²SCAN relaxation in a fixed cell, 5 runs (16 k-points, 4 steps): from 80 s to 1.7 min (both of those: 95 atoms) on 16 vCPUs (AMD EPYC), summing to 7.6 min.", "r²SCAN single point, 15 runs (95 atoms): from 48 s (16 k-points) to 6.2 min (5×5×5 k-mesh) on 16 vCPUs (AMD EPYC), summing to 42 min.", "r²SCAN single point, 2 runs (24 atoms): 23 s (4×4×4 k-mesh) and 2.1 min (500 k-points) on 4 vCPUs.", "Together these used 13 vCPU-hours.", "Its runs, timed or not, include those on the perfect crystal, but not any shared ones behind its element's energy."]}}